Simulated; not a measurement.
{"formula": "CsCaCo2Cl8", "space_group": "P-1", "property": "electric field gradients and quadrupole couplings", "method": {"name": "r²SCAN+U+rVV10 (U = 2.3 eV on Co)", "program": "dft", "known_error": "In our tests on 74 crystals, none a known magnet or with a U, 83 quadrupole couplings lay typically 10% from the measured ones, but small ones can be far off, and in four salts with nearly degenerate d orbitals Fe's Mössbauer splittings were mostly 1.6 to 3 times too large."}, "notes": ["The gradients are for atoms at rest. Vzz is the tensor's principal value of largest size. A coupling is the size of eQVzz/h, for the isotope's tabulated quadrupole moment Q (Stone, IAEA, INDC(NDS)-0833, 2021). A site's number counts its element's sites in the structure's order.", "The gradients are those of the magnetic state, whose order, uneven filling of the orbitals or slight distortion can give a site a gradient or an asymmetry that the structure's symmetry forbids. Where it makes a site's atoms differ, the largest is given. An NQR line leaves out the hyperfine field of that order, which would split it.", "The remaining notes are on the crystal's structure and ground state.", "In our tests on five chlorides and bromides, the gap in r²SCAN with a U was up to 1.5 eV too narrow.", "r²SCAN+U+rVV10 can choose the wrong magnetic order, or give one to a crystal that really has none."], "caution": "The crystal's structure or ground state is in some doubt; see the notes after the results.", "structure": {"cell": {"a": 6.421, "b": 6.432, "c": 9.782, "alpha": 71.58, "beta": 71.65, "gamma": 60.12}, "sites": [["Cs", "1a", 0, 0, 0], ["Ca", "1h", 0.5, 0.5, 0.5], ["Co", "2i", 0.2449, 0.253, 0.2486], ["Cl", "2i", 0.102, 0.4363, 0.6711], ["Cl", "2i", 0.2094, 0.9033, 0.3267], ["Cl", "2i", 0.3088, 0.3448, 0.0071], ["Cl", "2i", 0.4362, 0.791, 0.6768]], "relaxed_in": "r²SCAN+U+rVV10 (U = 2.3 eV on Co)", "starting_structure": "a calculated one from the Alexandria database"}, "values": {"sites": {"Cs": {"Vzz_1e21_V_per_m2": 2.26, "asymmetry": 0.35, "isotope": "133Cs", "quadrupole_coupling_size_MHz": 0.188, "highest_NQR_line_MHz": 0.04}, "Ca": {"Vzz_1e21_V_per_m2": -0.29, "asymmetry": 0.52, "isotope": "43Ca", "quadrupole_coupling_size_MHz": 0.289, "highest_NQR_line_MHz": 0.06}, "Co": {"Vzz_1e21_V_per_m2": -6.66, "asymmetry": 0.21, "isotope": "59Co", "quadrupole_coupling_size_MHz": 67.6, "highest_NQR_line_MHz": 14.4}, "Cl1": {"Vzz_1e21_V_per_m2": 9.11, "asymmetry": 0.59, "Vzz_axis": "towards a neighbouring Co", "isotope": "35Cl", "quadrupole_coupling_size_MHz": 18.0, "highest_NQR_line_MHz": 9.51}, "Cl2": {"Vzz_1e21_V_per_m2": 8.98, "asymmetry": 0.46, "Vzz_axis": "towards a neighbouring Co", "isotope": "35Cl", "quadrupole_coupling_size_MHz": 17.7, "highest_NQR_line_MHz": 9.17}, "Cl3": {"Vzz_1e21_V_per_m2": -8.21, "asymmetry": 0.45, "Vzz_axis": "along b", "isotope": "35Cl", "quadrupole_coupling_size_MHz": 16.2, "highest_NQR_line_MHz": 8.39}, "Cl4": {"Vzz_1e21_V_per_m2": 9.04, "asymmetry": 0.17, "Vzz_axis": "towards a neighbouring Co", "isotope": "35Cl", "quadrupole_coupling_size_MHz": 17.9, "highest_NQR_line_MHz": 8.97}}}, "ground_state": {"method": "r²SCAN+U+rVV10", "program": "dft", "energy_above_hull_meV_per_atom": 78, "magnetic_order": "antiferromagnetic", "kind_of_order_is_decided_in_this_method": false}, "notes_on_the_results": {"notes": ["By Löwdin's projections, Cl1's p orbital along the axis of Vzz holds 1.76 electrons, and the two across it 1.89 each on average; Cl2's p orbital along the axis of Vzz holds 1.76 electrons, and the two across it 1.88 each on average; Cl4's p orbital along the axis of Vzz holds 1.76 electrons, and the two across it 1.89 each on average. These counts move charge from anions to cations, so they compare only between sites with like neighbours, and to about 0.03 electron. In our tests an imbalance of under 0.2 electron followed the gradient poorly.", "The remaining notes are on the crystal's structure and ground state.", "The crystal's relaxation began in space group R-3 with 12 atoms in the primitive cell, and didn't keep that symmetry.", "The magnetic order is undecided, since the lowest states are too close to rank with confidence.", "The electrons with a U may settle in several states, and this is the lowest that a search found in this cell."]}, "run_times": {"this_property": ["r²SCAN+U+rVV10 single point with electric field gradients (24 atoms, 160 k-points, spin-polarised): 3.8 min on 16 vCPUs (Intel Xeon).", "r²SCAN+U+rVV10 single point (24 atoms, 160 k-points, spin-polarised): 3.9 min on 16 vCPUs (Intel Xeon).", "Together these used 2.1 vCPU-hours."]}}